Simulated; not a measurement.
{"subject": "Diffusion of one Cu adatom at a B step (with a triangular microfacet), with Al in every second site of its edge, of Cu(111)", "series": ["Cu adatoms at a B step (with a triangular microfacet) of Cu(111), with a solute in its edge, in which the solute changes"], "substrate": "The cell has Al₂Cu₉₄ and one adatom, in 10.07 × 11.81 Å at 90°, and is 24.2 Å high. It was cut from the fcc crystal (a = 3.561 Å in r²SCAN+rVV10), with close-packed rows along x, and its lowest 48 atoms are held. The slab is the vicinal (3 3 2) face, whose straight steps have no kinks and lie only five or six rows apart. The added element's arrangement is a chosen model, and wasn't compared with others, such as mixed, clustered or misfitted ones. The clean slab was relaxed in each semilocal method, also from one random shake, which found nothing lower by over 0.02 eV. No other reconstruction was tried, whatever the real face does.", "method": {"r²SCAN+rVV10": "Plane-wave PAW in the DFT code, with a cutoff of 450 eV (the middle of a smooth one), 3 × 3 k-points centred on Γ, Gaussian smearing of 0.15 eV extrapolated to zero, and a dipole correction. Sites and saddles were run without spin, unless a test of each found a lower magnetic state. Each site and saddle is converged to 0.03 eV/Å on DFT's own forces, and each saddle's DFT curvature along its path is negative or nearly zero, unless a doubt says otherwise. Forces had an SCF tolerance of 1e-6 eV an atom, which is looser than the default. Each energy had the default, and the program's search for lower electronic states.", "PBEsol": "Converged in the same way at its own lattice constant (+0.1%), with a cutoff of 420 eV. Its points began at r²SCAN+rVV10's, and it had no search of its own for other sites or paths.", "RPBE": "Converged in the same way at its own lattice constant (+3.2%), with a cutoff of 420 eV. r²SCAN+rVV10's points didn't give its barriers, so it had a search of its own, from those paths.", "search": "The learned potential PET-MAD-S v1.6.0 and then PET-OMAD-S v1.0.0, corrected to this case's 35 r²SCAN+rVV10 points, proposed the structures. From 23 unlike places it found 9 sites and traced 9 paths between sites, and 6 exchanges with one surface atom, of which DFT followed the lowest if it came within about 0.6 eV of the hops. Every energy here is DFT's, but which sites a saddle joins, and the stability of each point in other directions, rest on that corrected potential.", "left_out": "The energies have no zero-point or thermal part, and no spin–orbit coupling. The cell is neutral, and the surface has no defects but those named."}, "known_errors": ["Against 5 measured barriers along steps, r²SCAN+rVV10's median error is 35% (0.27 eV), and against 10 measured Ehrlich–Schwoebel barriers it is 0.15 eV (120% of their mean size), with 0.68 eV the worst. PBEsol's are 39% and 136%, and RPBE's 30% and 98%. Always guessing the median measured value would err by 18% and 0.05 eV (44%), so both miss our marks. It was noticed afterwards that one measured descent probably counts from a trap at the step's brink. Counted so, r²SCAN+rVV10's median error falls to 0.10 eV (85%), which still misses. Real steps have kinks, at which descent can be easier. On flat faces, mostly of metals, r²SCAN+rVV10's barriers have a median error of 26% against 87 measurements, which misses our mark of 20%.", "Against 26 measured adsorption energies of metal atoms, nearly all on metals, r²SCAN+rVV10's median error is 26% (0.53 eV; always guessing the measured median gives 15%), and it binds too strongly in 21. That misses our mark of 10%.", "A harder search from other starts, begun on another potential, was made for 7 random cases of this sort (1 slower one had not ended, and may do worse). It changed none of 27 barriers by over 0.03 eV, and 1 more had a value in only one of the searches. Rearranged structures are only met by chance, and it met one over 0.1 eV below the usual search's lowest in none of those cases.", "In 4 random cases at steps, one more layer with a finer k-mesh and more vacuum changed barriers by a mean of 0.02 eV (4% of their mean size) and at most 0.05 eV, and adsorption energies by a mean of 0.01 eV (1% or less of their mean size) and at most 0.01 eV. It changed one case's Ehrlich–Schwoebel barriers by more, from +0.09 to -0.06 eV by a hop, and from -0.07 to -0.16 by exchange. Wider terraces weren't tried. "], "meanings": "An adsorption energy is from the clean slab and the free atom, and is negative where the atom binds. The terrace's hop runs along the step, between the first and second rows behind the edge's own. A barrier for descending counts from the lowest site at the brink, or from the terrace's if the brink has none. An Ehrlich–Schwoebel barrier is the descent's saddle less that of the terrace's hop. In an exchange the adatom takes the place of an atom of the edge, and pushes it out to the step's foot. Exchange on the terrace and along the foot isn't covered, though on some (100) faces it is the terrace's easier move.", "energies_eV": {"barrier for hopping on the terrace": {"r²SCAN+rVV10": 0.066, "PBEsol": 0.067, "RPBE": 0.066}, "barrier for hopping along the step's foot": {"r²SCAN+rVV10": 0.381, "PBEsol": 0.388, "RPBE": 0.331}, "barrier for descending by a hop": {"r²SCAN+rVV10": 0.482, "PBEsol": 0.478, "RPBE": 0.317}, "Ehrlich–Schwoebel barrier, by a hop": {"r²SCAN+rVV10": 0.411, "PBEsol": 0.383, "RPBE": 0.187}, "barrier for descending by exchange": {"r²SCAN+rVV10": 0.102, "PBEsol": 0.1, "RPBE": 0.144}, "Ehrlich–Schwoebel barrier, by exchange": {"r²SCAN+rVV10": 0.03, "PBEsol": 0.005, "RPBE": 0.014}, "energy at the step's foot, from the terrace": {"r²SCAN+rVV10": -0.689, "PBEsol": -0.689, "RPBE": -0.551}, "adsorption energy at the step's foot": {"r²SCAN+rVV10": -3.848, "PBEsol": -3.793, "RPBE": -2.875}}, "agreement_between_methods": ["The barrier for hopping along the step's foot spans 0.057 eV among these 3 methods, or 16% of their mean size.", "The adsorption energy at the step's foot spans 0.973 eV among these 3 methods, or 28% of their mean size.", "Of descent by a hop and descent by exchange, descent by exchange is lower in r²SCAN+rVV10, PBEsol and RPBE.", "They agree on the sign of each energy that more than one of them gives."], "rates_per_second": {"about": "At 25, 100, 250 and 400 °C, for crossing one copy of that saddle from the site that its barrier counts from, by transition-state theory with no tunnelling or recrossing. Every method takes r²SCAN+rVV10's prefactors, which treat the adatom alone, on a held slab, as a quantum harmonic oscillator. The prefactors haven't been checked against measurements, and an error of 0.1 eV in a barrier changes a rate 49-fold at 25 °C and 5.6-fold at 400 °C.", "hopping on the terrace": {"prefactor": "2.0e12, 2.0e12, 2.0e12, 2.0e12 (from vibrations of 2.7, 2.7 and 5.8 THz at the site, and 3.6 and 5.9 THz across the saddle)", "note": "The barrier is under 3 kT from 25 °C in r²SCAN+rVV10, PBEsol and RPBE. The motion is then no longer by separate hops, and the rate is only a scale.", "r²SCAN+rVV10": "1.6e11, 2.6e11, 4.7e11, 6.5e11", "PBEsol": "1.5e11, 2.5e11, 4.6e11, 6.4e11", "RPBE": "1.6e11, 2.6e11, 4.7e11, 6.5e11", "fastest_over_slowest": "1, 1, 1, 1"}, "hopping along the step's foot": {"prefactor": "2.5e12, 2.5e12, 2.5e12, 2.5e12 (from vibrations of 2.9, 4.4 and 5.1 THz at the site, and 4.7 and 5.7 THz across the saddle)", "r²SCAN+rVV10": "9.1e5, 1.8e7, 5.3e8, 3.5e9", "PBEsol": "6.9e5, 1.4e7, 4.6e8, 3.1e9", "RPBE": "6.4e6, 8.5e7, 1.6e9, 8.3e9", "fastest_over_slowest": "9.2, 5.9, 3.5, 2.7"}, "descending by a hop": {"prefactor": "2.3e12, 2.3e12, 2.3e12, 2.2e12 (from vibrations of 2.5, 2.8 and 5.8 THz at the site, and 3.3 and 5.5 THz across the saddle)", "r²SCAN+rVV10": "1.6e4, 7.0e5, 5.1e7, 5.5e8", "PBEsol": "1.9e4, 7.9e5, 5.6e7, 5.9e8", "RPBE": "9.9e6, 1.2e8, 2.0e9, 9.5e9", "fastest_over_slowest": "6.2e2, 1.7e2, 39, 17"}, "descending by exchange": {"prefactor": "2.0e12, 2.0e12, 2.0e12, 2.0e12 (assumed to be that for hopping on the terrace, so these rates may be tenfold off or more)", "note": "The barrier is under 3 kT from 250 °C in r²SCAN+rVV10 and PBEsol, and from 400 °C in RPBE. The motion is then no longer by separate hops, and the rate is only a scale.", "r²SCAN+rVV10": "3.9e10, 8.6e10, 2.1e11, 3.5e11", "PBEsol": "4.2e10, 9.1e10, 2.2e11, 3.6e11", "RPBE": "7.5e9, 2.3e10, 8.4e10, 1.7e11", "fastest_over_slowest": "5.5, 3.9, 2.7, 2.1"}}, "sites_and_saddles_in_r²SCAN+rVV10": {"terrace site": {"nearest_neighbours_A": "1 Cu at 2.34, 2 Cu at 2.35", "distance_beyond_the_edge's_row_A": -2.87, "height_over_the_edge's_row_A": 1.86, "most_displaced_atom_of_the_slab": "Cu, by 0.04 Å", "adatom's_Bader_charge_e": 0.05, "adatom's_Hirshfeld_moment_muB": 0.0, "change_in_the_work_function_eV": -0.3, "atoms_around_the_adatom_A": "Cu 0.00 0.00 0.00; Cu 0.00 -1.12 -2.06; Cu 1.29 1.06 -1.65; Cu -1.29 1.06 -1.65; Cu -2.51 -1.09 -2.01; Cu 2.51 -1.09 -2.01; Cu 0.00 3.14 -1.31; Cu 1.26 0.00 -3.92; Cu -1.26 0.00 -3.92; Cu 0.00 2.16 -3.57"}, "saddle on the terrace": {"energy_over_the_terrace_site_eV": 0.066, "nearest_neighbours_A": "2 Cu at 2.29, 1 Cu at 2.70, 1 Cu at 2.71", "distance_beyond_the_edge's_row_A": -3.22, "height_over_the_edge's_row_A": 1.84, "most_displaced_atom_of_the_slab": "Cu, by 0.13 Å", "adatom's_Bader_charge_e": 0.05, "adatom's_Hirshfeld_moment_muB": 0.0, "change_in_the_work_function_eV": -0.29, "adatom's_rough_share_of_the_motion_along_the_path": 0.99, "atoms_around_the_adatom_A": "Cu 0.00 0.00 0.00; Cu -0.67 -0.80 -2.04; Cu 0.67 1.46 -1.63; Cu -1.83 1.33 -1.48; Cu 1.83 -0.73 -1.86; Cu 0.62 -2.89 -2.32; Cu 3.16 1.40 -1.56; Al -0.62 3.55 -1.19; Cu -3.16 -0.76 -1.95; Cu 0.62 0.34 -3.85; Cu -1.91 -2.90 -2.34"}, "site at the brink": {"energy_over_the_terrace_site_eV": -0.006, "nearest_neighbours_A": "1 Cu at 2.33, 2 Cu at 2.36", "distance_beyond_the_edge's_row_A": -1.32, "height_over_the_edge's_row_A": 1.84, "most_displaced_atom_of_the_slab": "Cu, by 0.07 Å", "adatom's_Bader_charge_e": 0.04, "adatom's_Hirshfeld_moment_muB": 0.0, "change_in_the_work_function_eV": -0.32, "atoms_around_the_adatom_A": "Cu 0.00 0.00 0.00; Cu -0.01 1.69 -1.60; Cu 1.27 -0.51 -1.92; Cu -1.29 -0.51 -1.91; Al 2.50 1.64 -1.49; Al -2.52 1.65 -1.49; Cu -0.01 -2.63 -2.26; Cu -0.01 0.64 -3.83"}, "saddle of the descent by a hop": {"energy_over_the_terrace_site_eV": 0.477, "nearest_neighbours_A": "1 Cu at 2.30, 1 Al at 2.34", "distance_beyond_the_edge's_row_A": 1.09, "height_over_the_edge's_row_A": 1.66, "most_displaced_atom_of_the_slab": "Al, by 0.07 Å", "adatom's_Bader_charge_e": -0.36, "adatom's_Hirshfeld_moment_muB": 0.0, "change_in_the_work_function_eV": -0.32, "adatom's_rough_share_of_the_motion_along_the_path": 0.98, "atoms_around_the_adatom_A": "Cu 0.00 0.00 0.00; Cu -1.13 -0.79 -1.83; Al 1.45 -0.71 -1.70; Cu 0.16 -2.91 -2.16; Cu 0.16 0.40 -3.62; Al -3.60 -0.74 -1.73"}, "saddle of the descent by exchange": {"energy_over_the_terrace_site_eV": 0.096, "nearest_neighbours_A": "1 Cu at 2.28, 1 Cu at 2.33, 1 Cu at 2.44", "distance_beyond_the_edge's_row_A": -0.88, "height_over_the_edge's_row_A": 1.58, "most_displaced_atom_of_the_slab": "Cu, by 0.65 Å", "adatom's_Bader_charge_e": -0.06, "adatom's_Hirshfeld_moment_muB": 0.0, "change_in_the_work_function_eV": -0.2, "adatom's_rough_share_of_the_motion_along_the_path": 0.26, "atoms_around_the_adatom_A": "Cu 0.00 0.00 0.00; Cu 0.28 1.79 -1.38; Cu -1.07 -1.06 -1.78; Cu 1.46 -0.97 -1.69; Al -2.17 1.13 -1.29; Al 2.70 1.18 -1.31; Cu 0.22 0.19 -3.59; Cu 0.23 -3.13 -2.11; Cu -3.56 -0.98 -1.73; Cu -1.07 2.34 -3.25"}, "site at the step's foot": {"energy_over_the_terrace_site_eV": -0.689, "nearest_neighbours_A": "1 Cu at 2.37, 1 Cu at 2.43, 1 Cu at 2.45, 1 Cu at 2.46, 1 Al at 2.49", "distance_beyond_the_edge's_row_A": 2.15, "height_over_the_edge's_row_A": -0.08, "most_displaced_atom_of_the_slab": "Cu, by 0.10 Å", "adatom's_Bader_charge_e": -0.22, "adatom's_Hirshfeld_moment_muB": 0.0, "change_in_the_work_function_eV": -0.06, "atoms_around_the_adatom_A": "Cu 0.00 0.00 0.00; Cu 0.05 -0.98 -2.15; Cu -1.22 1.19 -1.73; Cu 1.32 1.18 -1.70; Cu -1.21 -2.12 -0.25; Al 1.31 -2.11 -0.16; Cu -2.47 -0.94 -2.06; Cu 2.58 -0.95 -2.07; Cu 0.05 3.29 -1.34; Cu -1.21 0.08 -4.01; Cu -1.21 -3.14 -2.51"}, "saddle along the step's foot": {"energy_over_the_terrace_site_eV": -0.308, "nearest_neighbours_A": "1 Cu at 2.28, 1 Al at 2.32, 2 Cu at 2.54", "distance_beyond_the_edge's_row_A": 2.11, "height_over_the_edge's_row_A": -0.09, "most_displaced_atom_of_the_slab": "Al, by 0.30 Å", "adatom's_Bader_charge_e": -0.29, "adatom's_Hirshfeld_moment_muB": 0.0, "change_in_the_work_function_eV": -0.07, "adatom's_rough_share_of_the_motion_along_the_path": 0.91, "atoms_around_the_adatom_A": "Cu 0.00 0.00 0.00; Cu 0.00 1.32 -1.86; Al 0.00 -2.31 -0.06; Cu 1.24 -0.91 -2.02; Cu -1.24 -0.91 -2.02; Cu 2.50 1.21 -1.69; Cu -2.50 1.21 -1.69; Cu -2.50 -2.10 -0.25; Cu 2.50 -2.10 -0.25; Cu 1.27 3.35 -1.35; Cu -1.27 3.35 -1.35; Cu 0.00 -3.11 -2.50; Cu 0.00 0.11 -4.01"}}, "clean_surface": {"work_function_eV": {"r²SCAN+rVV10": 4.79, "PBEsol": 4.77, "RPBE": 4.51}}, "free_atom": {"moment_muB": {"r²SCAN+rVV10": 1.0, "PBEsol": 1.0, "RPBE": 1.0}}, "run_times": ["r²SCAN+rVV10 relaxation of a bulk metal in the DFT code (1 atoms): 8 s on 8 vCPUs (AMD EPYC).", "r²SCAN+rVV10 relaxation of a clean slab (96 atoms): 588 s on 16 vCPUs (AMD EPYC).", "search for sites and paths on the learned potential PET-MAD-S v1.6.0 (97 atoms): 462 s on 8 vCPUs (Intel Xeon).", "r²SCAN+rVV10 single points that steer the search in the DFT code, 5 runs (97 atoms): 144 to 246 s each on 16 vCPUs (AMD EPYC).", "search for sites and paths on the learned potential PET-OMAD-S v1.0.0, corrected to the DFT points so far, 8 runs (97 atoms): 277 to 576 s each on 8 vCPUs (AMD EPYC).", "r²SCAN+rVV10 points that settle a minimum, and its search for lower states, in the DFT code, 4 runs (97 atoms): 632 to 867 s each on 16 vCPUs (AMD EPYC).", "r²SCAN+rVV10 points that settle a saddle, and its search for lower states, in the DFT code, 6 runs (97 atoms): 609 to 934 s each on 16 vCPUs (AMD EPYC).", "r²SCAN+rVV10 single point of a clean slab, with the search for lower states, in the DFT code (96 atoms): 699 s on 16 vCPUs (AMD EPYC).", "r²SCAN+rVV10 states of a free atom in the DFT code (1 atoms): 31 s on 8 vCPUs (AMD EPYC).", "r²SCAN+rVV10 single points for the adatom's vibrations in the DFT code, 6 runs (97 atoms): 384 to 580 s each on 16 vCPUs (AMD EPYC).", "PBEsol relaxation of a bulk metal in the DFT code (1 atoms): 7 s on 8 vCPUs (AMD EPYC).", "PBEsol relaxation of a clean slab, 2 runs (96 atoms): 58 to 481 s each on 16 vCPUs (AMD EPYC).", "PBEsol single point of a clean slab, with the search for lower states, in the DFT code (96 atoms): 492 s on 16 vCPUs (AMD EPYC).", "PBEsol states of a free atom in the DFT code (1 atoms): 11 s on 8 vCPUs (AMD EPYC).", "PBEsol points that settle a minimum, and its search for lower states, in the DFT code, 3 runs (97 atoms): 403 to 490 s each on 16 vCPUs (AMD EPYC).", "PBEsol points that settle a saddle, and its search for lower states, in the DFT code, 6 runs (97 atoms): 420 to 499 s each on 16 vCPUs (AMD EPYC).", "RPBE relaxation of a bulk metal in the DFT code (1 atoms): 6 s on 8 vCPUs (AMD EPYC).", "RPBE relaxation of a clean slab, 2 runs (96 atoms): 57 to 540 s each on 16 vCPUs (AMD EPYC).", "RPBE single point of a clean slab, with the search for lower states, in the DFT code (96 atoms): 491 s on 16 vCPUs (AMD EPYC).", "RPBE states of a free atom in the DFT code (1 atoms): 11 s on 8 vCPUs (AMD EPYC).", "RPBE points that settle a minimum, and its search for lower states, in the DFT code, 5 runs (97 atoms): 336 to 566 s each on 16 vCPUs (AMD EPYC).", "RPBE points that settle a saddle, and its search for lower states, in the DFT code, 6 runs (97 atoms): 490 to 583 s each on 16 vCPUs (AMD EPYC).", "RPBE single points that steer the search in the DFT code, 5 runs (97 atoms): 69 to 212 s each on 16 vCPUs (AMD EPYC)."]}